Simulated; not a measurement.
{"formula": "La2GeSi2", "space_group": "Cmcm", "property": "relaxed structure and formation energy", "method": {"name": "r²SCAN", "program": "dft", "known_error": "On alloys and other crystals with few anions or none in our tests, it missed measured formation enthalpies by 0.05 eV per atom and volumes by 1.5% on average. Its competing phases and elements may have used one too. Put on one zero, their energies agreed within 0.13 meV per atom in nine of ten, but about one magnetic run in fifty ended in another state."}, "notes": ["A learned potential took the relaxation's first steps, and DFT finished it. No distortion of lower symmetry was looked for, except any that an order of spins or orbitals brings, so the crystal may be unstable against one.", "The hull is built from a list of measured and predicted phases of these elements, in the same method. Most of those were relaxed by a learned potential and then loosely by DFT, which in a few left the potential's cell as it was.", "The states at the Fermi level are averaged over about 0.1 eV.", "A label such as La1 counts that element's sites, in the structure's order.", "The formation energy is relative to double hcp La, diamond Ge and diamond Si.", "Our list of phases has no other structure of this formula, so none was compared."], "caution": "Some of these results are doubtful; see the notes after them.", "structure": {"cell": {"a": 4.283, "b": 25.062, "c": 4.451}, "sites": [["La", "4c", 0, 0.0698, 0.25], ["La", "4c", 0, 0.7019, 0.25], ["Ge", "4c", 0, 0.8308, 0.25], ["Si", "4c", 0, 0.3857, 0.25], ["Si", "4c", 0, 0.479, 0.25]], "relaxed_in": "r²SCAN", "before_relaxation": {"source": "a calculated one, made by putting other elements into a structure from the Materials Project or the Crystallography Open Database and relaxing it with the learned potential PET-OMat", "space_group": "Cmcm", "cell": {"a": 4.232, "b": 25.2, "c": 4.464}, "sites": [["La", "4c", 0, 0.0695, 0.25], ["La", "4c", 0, 0.7002, 0.25], ["Ge", "4c", 0, 0.8283, 0.25], ["Si", "4c", 0, 0.3863, 0.25], ["Si", "4c", 0, 0.4794, 0.25]]}}, "values": {"formation_energy_eV_per_atom": -0.799, "energy_above_hull_meV_per_atom": 16, "cohesive_energy_eV_per_atom": 5.01, "band_gap_eV": 0.0, "states_at_fermi_level_per_eV_per_atom": 0.49, "unenhanced_sommerfeld_coefficient_mJ_per_K2_per_mol_of_atoms": 1.17, "density_g_per_cm3": 5.65, "volume_Å3_per_atom": 23.89, "magnetic_order": "ferromagnetic", "kind_of_order_is_decided_in_this_method": false, "net_moment_μB_per_formula_unit": 0.41, "dimensions_of_bonding": 3, "is_polar": false, "nearest_neighbours_Å": {"Si–Si": 2.34, "Ge–Si": 2.55, "La–Si": 3.13}, "neighbours": {"La1": "10 Si (2 at 3.13, 4 at 3.28 and 4 at 3.32 Å), 2 Ge at 3.34 Å and 2 La at 3.94 Å", "La2": "2 Si at 3.13 Å, 5 Ge (4 at 3.20 and 1 at 3.23 Å) and 6 La (4 at 3.92 and 2 at 3.94 Å)", "Ge": "2 Si at 2.55 Å (115° apart) and 7 La (4 at 3.20, 1 at 3.23 and 2 at 3.34 Å)", "Si1": "1 Si at 2.34 Å, 2 Ge at 2.55 Å and 6 La (2 at 3.13 and 4 at 3.28 Å)", "Si2": "3 Si (1 at 2.34 and 2 at 2.46 Å) and 6 La (2 at 3.13 and 4 at 3.32 Å)"}, "lowest_mixture_of_other_formulas": [{"formula": "La3Ge2Si2", "space_group": "C2/m", "share_of_atoms": 0.61, "formation_energy_eV_per_atom": -0.859, "structure_is_from": "Alexandria"}, {"formula": "La6Si11", "space_group": "P2_1/c", "share_of_atoms": 0.349, "formation_energy_eV_per_atom": -0.733, "structure_is_by_analogy": true}, {"formula": "La3Ge5", "space_group": "Fdd2", "share_of_atoms": 0.041, "formation_energy_eV_per_atom": -0.855, "structure_is_from": "the Materials Project"}], "energy_above_that_mixture_meV_per_atom": 16}, "notes_on_the_results": {"notes": ["The magnetic order is undecided, since a rougher run with opposed spins, which are slight within the atomic spheres, ended near or below parallel spins and wasn't followed up. DFT often gives a metal weak moments that the real one lacks, so this one's may not be real."]}, "run_times": {"relaxation_and_ground_state": ["The learned potential PET-MAD, first guess at the structure, which DFT may not use (10 atoms): 11 s on 4 vCPUs (AMD EPYC).", "r²SCAN single point, 11 runs: from 7 s (10 atoms, 160 k-points, light settings) to 2.4 min (10 atoms, 160 k-points, spin-polarised, light settings) on 4 vCPUs, summing to 6.9 min.", "r²SCAN single point (20 atoms, 144 k-points, spin-polarised, light settings): 33 s on 16 vCPUs (AMD EPYC).", "r²SCAN relaxation, 2 runs (10 atoms, spin-polarised): 4 s (243 k-points, 6 steps) and 5 s (495 k-points, 4 steps) on one H100 GPU.", "r²SCAN relaxation, 2 runs (10 atoms): 31 s (495 k-points, 5 steps) and 54 s (243 k-points, 9 steps) on 4 vCPUs.", "r²SCAN single point with band energies (10 atoms, 495 k-points, bands at 177 k-points, spin-polarised): 93 s on 4 vCPUs (Intel Xeon 6975P-C).", "Together these used 49 vCPU-minutes and 9 s of an H100."]}}